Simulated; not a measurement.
{"formula": "Ca2N2F", "space_group": "C2/c", "property": "Bader charges", "method": {"name": "r²SCAN, with Bader's analysis of the density", "program": "our DFT code", "known_error": "In our tests on over 100 crystals, our DFT code's and VASP's mean charges of an element differed by 0.01 e in the median, and by about 0.3 e at most, in perchlorates, where our DFT code's match a calculation with all the electrons."}, "notes": ["A Bader charge is not an oxidation state: in a salt it's usually smaller, and in an alloy it also counts how the atoms share the space.", "Our own script averages the atoms' charges, and gives any maximum of the density on a bond between two like atoms of a non-metal or metalloid to those atoms.", "Electrons between the atoms, as in an electride, count as an atom's unless the density has a maximum there."], "values": {"mean_charges_e": {"Ca": 1.48, "N": -1.04, "F": -0.89}, "mean_basin_volumes_Å3": {"Ca": 12.9, "N": 15.3, "F": 17.3}}, "structure": {"cell": {"a": 12.488, "b": 4.065, "c": 6.13, "beta": 108.46}, "sites": [["Ca", "8f", 0.1397, 0.1736, 0.1146], ["N", "8f", 0.2186, 0.3738, 0.516], ["F", "4e", 0, 0.9319, 0.25]], "relaxed_in": "r²SCAN", "starting_structure": "a calculated one from the Alexandria database"}, "ground_state": {"method": "r²SCAN", "program": "our DFT code", "energy_above_hull_meV_per_atom": 72, "magnetic_order": "none"}, "run_times": {"this_property": ["Our DFT code, r²SCAN single point with Bader charges (10 atoms, 640 k-points): 9 s on 16 vCPUs (AMD EPYC)."]}}